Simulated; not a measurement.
{"formula": "TiNi4Si2", "space_group": "P4_2/mnm", "property": "relaxed structure and formation energy", "method": {"name": "r²SCAN", "program": "dft", "known_error": "On alloys and other crystals with few anions or none in our tests, it missed measured formation enthalpies by 0.05 eV per atom and volumes by 1.5% on average. Its competing phases and elements may have used any of our builds. Put on one zero, their energies agreed within 0.13 meV per atom in nine of ten, but about one magnetic run in fifty ended in another state."}, "notes": ["A learned potential took the relaxation's first steps, and DFT finished it. No distortion of lower symmetry was looked for, except any that an order of spins or orbitals brings, so the crystal may be unstable against one.", "The hull is built from a list of measured and predicted phases of these elements, in the same method. Most of those were relaxed by a learned potential and then loosely by DFT, which in a few left the potential's cell as it was.", "In our tests the cohesive energies of 22 transition metals missed by 0.4 eV per atom on average, and a compound carries its elements' errors in proportion.", "The states at the Fermi level are averaged over about 0.1 eV.", "The formation energy is relative to ω-Ti (lower in r²SCAN than its usual form), ferromagnetic fcc Ni and diamond Si.", "Our list of phases has no other structure of this formula, so none was compared."], "caution": "Some of these results are doubtful; see the notes after them.", "structure": {"cell": {"a": 6.771, "c": 3.637}, "sites": [["Ti", "2a", 0, 0, 0], ["Ni", "8i", 0.1579, 0.5899, 0], ["Si", "4f", 0.2809, 0.2809, 0]], "relaxed_in": "r²SCAN", "before_relaxation": {"source": "a calculated one from the Alexandria database", "space_group": "P4_2/mnm", "cell": {"a": 6.841, "c": 3.664}, "sites": [["Ti", "2a", 0, 0, 0], ["Ni", "8i", 0.1587, 0.5896, 0], ["Si", "4f", 0.2812, 0.2812, 0]]}}, "values": {"formation_energy_eV_per_atom": -0.559, "energy_above_hull_meV_per_atom": 109, "cohesive_energy_eV_per_atom": 5.22, "band_gap_eV": 0.0, "states_at_fermi_level_per_eV_per_atom": 0.66, "unenhanced_sommerfeld_coefficient_mJ_per_K2_per_mol_of_atoms": 1.56, "density_g_per_cm3": 6.75, "volume_Å3_per_atom": 11.91, "magnetic_order": "antiferromagnetic", "kind_of_order_is_decided_in_this_method": true, "net_moment_μB_per_formula_unit": 0.0, "dimensions_of_bonding": 3, "is_polar": false, "nearest_neighbours_Å": {"Ni–Si": 2.25, "Ti–Si": 2.69}, "neighbours": {"Ti": "6 Si (2 at 2.69 and 4 at 2.78 Å) and 12 Ni (4 at 2.98 and 8 at 3.01 Å)", "Ni": "3 Si (1 at 2.25 and 2 at 2.27 Å), 6 Ni (1 at 2.42, 1 at 2.46 and 4 at 2.52 Å) and 3 Ti (1 at 2.98 and 2 at 3.01 Å)", "Si": "6 Ni (2 at 2.25 and 4 at 2.27 Å) and 3 Ti (1 at 2.69 and 2 at 2.78 Å)"}, "shortest_distances_of_other_pairs_Å": {"Ti–Ti": 3.64, "Si–Si": 3.64}, "lowest_mixture_of_other_formulas": [{"formula": "Ti6Ni16Si7", "space_group": "Fm-3m", "share_of_atoms": 0.577, "formation_energy_eV_per_atom": -0.723, "structure_is_from": "the Materials Project"}, {"formula": "Ni2Si", "space_group": "Pnma", "share_of_atoms": 0.271, "formation_energy_eV_per_atom": -0.529, "structure_is_from": "the Materials Project"}, {"formula": "Ti13Ni40Si31", "space_group": "P6/mmm", "share_of_atoms": 0.152, "formation_energy_eV_per_atom": -0.708, "structure_is_from": "the Materials Project"}], "energy_above_that_mixture_meV_per_atom": 109}, "notes_on_the_results": {"notes": ["DFT often gives a metal weak moments that the real one lacks, so this one's may not be real."]}, "run_times": {"relaxation_and_ground_state": ["The learned potential PET-OMat, first guess at the structure, which DFT may not use (14 atoms): 9 s on 4 vCPUs (AMD EPYC).", "r²SCAN single point, 6 runs (14 atoms): from 12 s (72 k-points, spin-polarised) to 34 s (192 k-points, spin-polarised, light settings) on 4 vCPUs, summing to 2.1 min.", "r²SCAN single point, 9 runs (spin-polarised): from 18 s (14 atoms, 512 k-points) to 2.1 min (56 atoms, 64 k-points, light settings) on 16 vCPUs, summing to 8.1 min.", "r²SCAN relaxation (14 atoms, 216 k-points, spin-polarised, 5 steps): 30 s on 16 vCPUs (Intel Xeon).", "r²SCAN single point with band energies (28 atoms, 256 k-points, bands at 209 k-points, spin-polarised): 2.6 min on 16 vCPUs (Intel Xeon).", "Together these used 3.1 vCPU-hours."]}}